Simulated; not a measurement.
{"material": "amorphous SiO₂/largely crystalline HfO₂ with an oxide layer of 75% Na and 25% In", "family": "dipole layers between amorphous silica and largely crystalline hafnia", "design": {"dopant": "In", "codopant": "Na", "share": 75}, "added_cations_1e14_per_cm2": {"In": 1.81, "Na": 5.44}, "method": "Learned potentials made this structure. NEP89 quenched the two films, and PET-MAD relaxed them, and then, with every mass set to 25 u, melted the middle of the stack at 5000 K, held it at 3200 K for 4.5 ps, cooled it to 1400 K in 9 ps and then to 100 K, and relaxed it. r²SCAN at 500 eV (PAW, Γ point, dipole correction) then relaxed it for up to 12 steps, towards 0.12 eV/Å. Atoms tagged 0 stayed where the potentials put them, and those tagged 2 moved as one body. The undoped stacks' and crystalline oxides' values were calculated beforehand in the DFT code, with the same PAW files. A threshold shift is the vacuum step of a blank, which is the same stack with a layer of HfO₂, less this stack's.", "check_against_measurements": "This method missed its check: for six elements, differences between mean shifts were 0.32 V off, where 0.25 was allowed and predicting no change gives 0.44. That supports a large change's direction, and not its size. The other quantities are unchecked. No measured shift was compared for In. No measured shift was compared for Na.", "limits": "There is no silicon channel, gate metal or fixed charge, and the layer was put at the interface by hand. The potentials have no explicit long-range electrostatics. PET-MAD's energies favour large dipoles more than r²SCAN's do, so it probably exaggerates differences between layers. The slab's free faces can set its gap. The melt's height is fixed by an assumed volume for each oxide, which the added thickness mostly repeats.", "note": "This is one small glass. Its step scatters from glass to glass by 0.6 to 1.2 V, depending on the layer, so only the mean of many is a prediction. A state's shares are as the DFT code divides it among the atoms, and another division would give other shares.", "zero_of_the_shifts": "The blank only adds HfO₂ to HfO₂, which should shift nothing, yet its vacuum step lies 0.26 ± 0.05 V from that of the stack with no layer, for an unknown cause. So the zero of these shifts is unsure by about that much, and those from the blank were mostly more negative than the measured ones.", "threshold_shift_of_all_cells_V": {"mean": -1.382, "standard_error": 0.087, "cells": 126, "mean_from_the_stack_with_no_layer": -1.115}, "r2SCAN": {"vacuum_step_hafnia_less_silica_eV": -1.142, "slab_gap_eV": 4.121, "highest_filled_state_shares": {"O": 0.93, "Si": 0.0, "Hf": 0.05, "Na": 0.01, "In": 0.0}, "lowest_empty_state_shares": {"O": 0.55, "Si": 0.06, "Hf": 0.04, "Na": 0.07, "In": 0.28}, "threshold_shift_V": -0.72, "largest_force_left_eV_per_angstrom": 0.08, "dopants": {"In": {"effective_coordination_number": 4.59, "oxygen_bond_angstrom": 2.109, "share_of_its_oxygens_on_Si": 0.5, "share_of_its_oxygens_on_Hf": 0.7}, "Na": {"effective_coordination_number": 3.95, "oxygen_bond_angstrom": 2.384, "share_of_its_oxygens_on_Si": 0.59, "share_of_its_oxygens_on_Hf": 0.59}}, "Si_O_Si_bridges": 43, "oxygens_on_one_Si": 11, "O_O_bonds": 0}, "structure_from_the_learned_potentials": {"cell_angstrom": [10.5, 10.5, 28.0], "elements": "O O O O Si O Si O O O O O Si O O Si Si Si O Si Si O O O Si O Si O O Si O O O Si O O O O O Si Si O O Si O O O O O Si Si O O O O O O Si Si O Si O O O Si Si O O Si O O Si O Hf Hf O O O O O O O O O O O O Hf O O Hf Hf O O O Hf Hf O O Hf O Hf Hf O Hf Hf Hf Hf O O Hf O Hf O O O O O O O O O O Hf O O O O Hf Hf Hf Hf O O O O Hf O Hf O O Hf O O Na In Na Na Na O O In O O Na O O Na", "tags": "01001111001000010100011011110001001000001110110010001011111100011010110121211222221112211222122211121112112111222212111121112122211212222221211111111111111111", "positions_angstrom": [[7.958, 3.794, 7.477], [8.094, 0.667, 10.056], [5.118, 6.359, 5.176], [9.864, 5.05, 5.926], [2.85, 9.698, 9.419], [1.903, 2.154, 11.532], [4.337, 5.264, 12.136], [4.576, 2.126, 11.309], [9.252, 0.925, 7.628], [0.346, 1.408, 5.495], [6.497, 3.89, 9.546], [6.62, 9.999, 7.49], [1.799, 3.466, 8.439], [5.679, 4.941, 7.265], [5.818, 0.955, 5.317], [8.658, 6.733, 11.895], [1.825, 1.175, 6.172], [8.62, 1.239, 11.573], [1.164, 7.209, 6.383], [4.845, 2.131, 5.868], [5.746, 4.946, 5.633], [10.058, 1.947, 11.401], [7.582, 2.337, 12.108], [1.703, 10.051, 6.178], [3.22, 2.885, 10.915], [6.308, 8.77, 9.872], [6.307, 8.813, 11.491], [7.808, 5.39, 11.482], [5.318, 7.782, 7.506], [0.31, 5.913, 6.957], [3.46, 8.271, 5.831], [3.12, 4.286, 11.718], [8.858, 8.914, 8.657], [5.643, 9.071, 8.439], [2.93, 8.649, 10.669], [2.117, 8.838, 8.257], [7.311, 4.863, 5.168], [4.976, 3.59, 5.116], [1.847, 2.175, 7.46], [2.095, 8.552, 6.658], [8.879, 7.321, 9.083], [9.097, 8.9, 14.672], [0.048, 0.143, 9.764], [9.296, 1.217, 5.998], [7.577, 7.985, 12.153], [3.167, 3.438, 9.33], [4.357, 10.012, 8.757], [9.771, 6.56, 7.983], [7.444, 6.46, 9.189], [6.4, 3.652, 7.949], [5.002, 7.804, 5.906], [8.697, 2.614, 5.422], [9.512, 7.209, 10.578], [8.28, 0.032, 5.449], [8.922, 0.046, 12.635], [0.648, 2.911, 9.438], [3.346, 6.514, 12.541], [9.16, 0.004, 8.978], [0.845, 1.525, 10.356], [9.651, 6.399, 13.083], [6.719, 10.214, 5.853], [3.318, 1.574, 5.595], [5.481, 2.404, 7.378], [10.035, 6.042, 17.363], [9.543, 10.045, 15.707], [8.514, 4.124, 5.98], [2.32, 0.659, 9.772], [6.064, 8.851, 5.228], [6.757, 5.376, 10.243], [5.004, 8.196, 12.135], [1.253, 4.799, 7.69], [3.393, 8.13, 12.154], [6.255, 2.544, 21.06], [8.41, 9.414, 18.814], [7.72, 2.542, 22.453], [6.263, 8.708, 14.943], [10.276, 4.324, 19.259], [1.002, 6.044, 21.063], [1.002, 9.549, 21.06], [1.004, 2.548, 21.07], [8.978, 9.558, 20.862], [3.766, 7.798, 22.819], [5.426, 2.451, 17.101], [7.784, 1.036, 18.295], [6.359, 10.282, 12.118], [6.572, 4.29, 22.882], [3.729, 9.559, 20.864], [0.754, 7.782, 17.607], [0.046, 2.577, 17.375], [3.764, 4.296, 22.83], [5.142, 7.793, 21.353], [7.724, 6.041, 22.452], [5.197, 4.482, 13.278], [1.327, 7.797, 22.872], [8.98, 2.545, 20.871], [5.136, 0.795, 21.352], [0.908, 0.688, 17.618], [4.565, 10.114, 16.815], [10.196, 0.724, 19.233], [10.386, 0.797, 21.355], [2.883, 4.014, 17.816], [6.49, 7.608, 16.602], [3.847, 9.759, 18.61], [6.577, 7.792, 22.878], [3.951, 5.967, 18.585], [6.3, 0.716, 16.676], [7.724, 9.546, 22.449], [4.158, 2.613, 18.608], [9.722, 9.46, 17.263], [2.054, 6.35, 18.05], [2.474, 6.044, 22.449], [6.251, 9.544, 21.063], [2.473, 2.546, 22.457], [9.012, 4.296, 22.826], [0.749, 4.829, 15.426], [1.32, 0.794, 22.881], [0.77, 7.73, 15.676], [2.664, 1.255, 18.246], [1.924, 9.356, 18.047], [5.988, 1.044, 14.548], [9.011, 0.794, 22.827], [9.997, 7.876, 19.26], [5.011, 4.366, 19.27], [7.397, 10.0, 13.888], [6.569, 0.795, 22.878], [4.999, 6.305, 16.932], [3.762, 0.797, 22.826], [1.324, 4.298, 22.884], [10.389, 7.797, 21.35], [8.988, 2.568, 18.763], [8.701, 5.858, 18.804], [10.388, 4.294, 21.358], [6.888, 9.422, 17.508], [8.979, 6.047, 20.866], [9.016, 7.798, 22.819], [3.732, 6.042, 20.866], [2.473, 9.549, 22.447], [3.729, 2.549, 20.871], [5.136, 4.291, 21.357], [7.78, 6.311, 15.942], [6.253, 6.04, 21.067], [0.964, 4.465, 17.333], [4.566, 7.882, 19.118], [7.834, 4.136, 18.301], [2.389, 6.627, 14.606], [5.767, 2.471, 12.97], [0.543, 3.708, 12.642], [0.46, 9.401, 13.19], [4.136, 9.849, 14.6], [8.216, 0.521, 15.605], [2.634, 8.858, 13.322], [9.708, 6.43, 15.133], [5.025, 0.781, 19.263], [0.454, 0.327, 15.635], [5.875, 1.228, 9.814], [7.534, 7.454, 18.592], [5.295, 5.728, 10.868], [6.361, 4.417, 16.468]]}, "structure_after_r2SCAN": {"cell_angstrom": [10.5, 10.5, 28.0], "elements": "O O O O Si O Si O O O O O Si O O Si Si Si O Si Si O O O Si O Si O O Si O O O Si O O O O O Si Si O O Si O O O O O Si Si O O O O O O Si Si O Si O O O Si Si O O Si O O Si O Hf Hf O O O O O O O O O O O O Hf O O Hf Hf O O O Hf Hf O O Hf O Hf Hf O Hf Hf Hf Hf O O Hf O Hf O O O O O O O O O O Hf O O O O Hf Hf Hf Hf O O O O Hf O Hf O O Hf O O Na In Na Na Na O O In O O Na O O Na", "tags": "01001111001000010100011011110001001000001110110010001011111100011010110121211222221112211222122211121112112111222212111121112122211212222221211111111111111111", "positions_angstrom": [[7.958, 3.794, 7.477], [8.132, 0.781, 10.009], [5.118, 6.359, 5.176], [9.864, 5.05, 5.926], [2.847, 9.732, 9.396], [2.006, 2.239, 11.492], [4.262, 5.539, 12.072], [4.69, 2.414, 11.278], [9.252, 0.925, 7.628], [0.346, 1.408, 5.495], [6.484, 3.954, 9.542], [6.62, 9.999, 7.49], [1.799, 3.466, 8.439], [5.679, 4.941, 7.265], [5.818, 0.955, 5.317], [8.599, 6.77, 11.882], [1.825, 1.175, 6.172], [8.723, 1.235, 11.521], [1.164, 7.209, 6.383], [4.845, 2.131, 5.868], [5.746, 4.946, 5.633], [10.147, 1.977, 11.429], [7.675, 2.15, 12.378], [1.703, 10.051, 6.178], [3.274, 3.06, 10.9], [6.304, 8.822, 9.876], [6.314, 8.884, 11.509], [7.741, 5.409, 11.46], [5.318, 7.782, 7.506], [0.31, 5.913, 6.957], [3.46, 8.271, 5.831], [3.103, 4.468, 11.688], [8.858, 8.914, 8.657], [5.643, 9.071, 8.439], [2.902, 8.753, 10.681], [2.117, 8.838, 8.257], [7.311, 4.863, 5.168], [4.976, 3.59, 5.116], [1.847, 2.175, 7.46], [2.095, 8.552, 6.658], [8.885, 7.324, 9.082], [8.957, 9.616, 14.824], [0.066, 0.172, 9.771], [9.296, 1.217, 5.998], [7.538, 7.989, 12.069], [3.174, 3.522, 9.304], [4.357, 10.012, 8.757], [9.771, 6.56, 7.983], [7.429, 6.513, 9.152], [6.4, 3.652, 7.949], [5.002, 7.804, 5.906], [8.697, 2.614, 5.422], [9.511, 7.151, 10.571], [8.28, 0.032, 5.449], [8.96, -0.034, 12.478], [0.658, 2.929, 9.446], [3.221, 6.724, 12.515], [9.182, 0.012, 8.973], [0.916, 1.546, 10.353], [9.511, 6.501, 13.148], [6.719, 10.214, 5.853], [3.318, 1.574, 5.595], [5.481, 2.404, 7.378], [10.005, 6.941, 17.29], [9.472, 10.899, 15.649], [8.514, 4.124, 5.98], [2.333, 0.703, 9.733], [6.064, 8.851, 5.228], [6.705, 5.463, 10.197], [4.999, 8.27, 12.14], [1.253, 4.799, 7.69], [3.392, 8.336, 12.174], [6.193, 3.471, 20.956], [8.366, 10.282, 18.717], [7.658, 3.468, 22.348], [6.206, 9.361, 14.765], [10.212, 5.23, 19.167], [0.94, 6.971, 20.959], [0.941, 10.476, 20.955], [0.943, 3.474, 20.965], [8.916, 10.484, 20.758], [3.704, 8.725, 22.714], [5.387, 3.298, 16.963], [7.753, 1.9, 18.198], [6.321, 10.395, 12.021], [6.51, 5.217, 22.778], [3.668, 10.485, 20.759], [0.713, 8.683, 17.482], [-0.005, 3.468, 17.272], [3.703, 5.223, 22.725], [5.08, 8.719, 21.249], [7.663, 6.968, 22.347], [5.192, 4.887, 13.235], [1.266, 8.724, 22.768], [8.919, 3.472, 20.766], [5.074, 1.721, 21.248], [0.868, 1.593, 17.494], [4.585, 10.888, 16.742], [10.203, 1.673, 19.144], [10.324, 1.724, 21.25], [2.873, 4.934, 17.752], [6.459, 8.435, 16.495], [3.785, 10.656, 18.515], [6.516, 8.719, 22.774], [3.904, 6.87, 18.498], [6.267, 1.551, 16.548], [7.663, 10.473, 22.344], [4.147, 3.511, 18.486], [9.733, 10.417, 17.22], [2.01, 7.27, 17.98], [2.413, 6.971, 22.344], [6.19, 10.47, 20.959], [2.411, 3.472, 22.353], [8.95, 5.223, 22.722], [0.792, 5.684, 15.448], [1.259, 1.721, 22.777], [0.738, 8.549, 15.544], [2.643, 2.16, 18.085], [1.883, 10.253, 17.924], [5.868, 1.633, 14.463], [8.95, 1.721, 22.723], [9.949, 8.79, 19.148], [4.983, 5.272, 19.166], [7.365, 10.661, 13.785], [6.507, 1.721, 22.774], [4.919, 7.185, 16.825], [3.701, 1.724, 22.721], [1.262, 5.225, 22.779], [10.328, 8.724, 21.246], [8.94, 3.448, 18.656], [8.631, 6.75, 18.688], [10.327, 5.221, 21.254], [6.994, 10.271, 17.253], [8.917, 6.974, 20.762], [8.955, 8.725, 22.715], [3.67, 6.969, 20.762], [2.412, 10.476, 22.343], [3.668, 3.476, 20.767], [5.075, 5.218, 21.253], [7.752, 7.085, 15.968], [6.192, 6.967, 20.962], [0.946, 5.351, 17.328], [4.533, 8.792, 19.029], [7.786, 5.014, 18.213], [2.429, 7.195, 14.715], [5.861, 2.976, 12.881], [0.58, 3.956, 12.377], [0.597, 9.897, 13.454], [4.12, 10.445, 14.501], [8.192, 1.397, 15.428], [2.722, 9.163, 13.331], [9.676, 7.18, 15.081], [4.976, 1.683, 19.159], [0.405, 1.146, 15.494], [5.841, 1.108, 9.956], [7.461, 8.352, 18.542], [5.227, 5.875, 10.762], [6.296, 5.271, 16.327]]}, "run_times": ["melt and quench of 2 cells with the learned potential PET-MAD, 64 runs (158 atoms): 2,750 to 7,012 s each on 4 vCPUs (AMD EPYC, Intel Xeon).", "r²SCAN relaxation, 126 runs (158 atoms): 117 to 786 s each on 16 vCPUs (AMD EPYC, Intel Xeon).", "HSE06 single point, 4 runs (158 atoms): 365 to 646 s each on 16 vCPUs (AMD EPYC)."]}